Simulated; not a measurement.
{"formula": "EuVO4", "space_group": "I4_1/amd", "property": "the gap and the moments in HISS, a hybrid with two range separations", "method": {"name": "a middle-range hybrid, starting from the crystal as relaxed in r²SCAN", "program": "dft", "run_in": "HISS", "in_general": "HISS has exact exchange only at middle range (Lucero et al., 2012). Spin–orbit coupling and zero-point motion are left out. Allowing for those, in our tests it usually beat HSE06 in main-group semiconductors above 1.5 eV (tetrahedral ones mostly within 0.3), copper and silver halides, and wide-gap ionic crystals, though there it stays too narrow. Narrower gaps were too wide, and transition-metal oxides' by up to 3 eV. The DFT code gives the levels and the moments, and our own scripts find the band edges among them.", "caveats": ["The authors of HISS fitted its three parameters partly to the band gaps of a small set of solids, and this crystal may have been among them."]}, "notes": ["The DFT code calculated the crystal as relaxed in r²SCAN, with no atom moved and in its magnetic order, in HISS, which has exact exchange only at middle range, on PBE: at most 36%, where two electrons are 0.8 Å apart, and none where they meet or are far apart."], "values": {"band_gap_by_HISS_in_eV": 4.94, "excess_of_the_least_direct_gap_over_the_band_gap_by_HISS_in_eV": 0}, "structure": {"origin_choice": 2, "cell": {"a": 7.247, "c": 6.36}, "sites": [["Eu", "4a", 0, 0.75, 0.125], ["V", "4b", 0, 0.25, 0.375], ["O", "16h", 0, 0.0685, 0.2036]], "relaxed_in": "r²SCAN", "starting_structure": "a calculated one from the Materials Project"}, "notes_on_the_results": {"notes": ["Band gap (HISS): 4.94 eV, direct, at Γ. Both edges belong to the majority spin. r²SCAN's own gap is 0.50 eV, from a point near k = (0, 0, 0.72) to a point near k = (0, 0, 0.44), and its least direct gap within one spin is 0.53 eV. Here k is in the reciprocal axes of the conventional cell.", "Moments in HISS: Eu 5.89 (5.93 before) μB, with a net moment of 6.00 μB per formula unit."]}, "run_times": {"this_calculation": ["HISS single point with band energies (12 atoms, 45 k-points, bands at 8 k-points, spin-polarised): 3.0 min on 16 vCPUs (AMD EPYC)."]}}